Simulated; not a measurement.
{"material": "amorphous SiO₂/largely crystalline HfO₂ with an oxide layer of 50% Mo and 50% P", "family": "dipole layers between amorphous silica and largely crystalline hafnia", "design": {"dopant": "Mo", "codopant": "P", "share": 50}, "added_cations_1e14_per_cm2": {"Mo": 3.63, "P": 3.63}, "method": "Learned potentials made this structure. NEP89 quenched the two films, and PET-MAD relaxed them, and then, with every mass set to 25 u, melted the middle of the stack at 5000 K, held it at 3200 K for 4.5 ps, cooled it to 1400 K in 9 ps and then to 100 K, and relaxed it. r²SCAN at 500 eV (PAW, Γ point, dipole correction) then relaxed it for up to 12 steps, towards 0.12 eV/Å. Atoms tagged 0 stayed where the potentials put them, and those tagged 2 moved as one body. The undoped stacks' and crystalline oxides' values were calculated beforehand in the DFT code, with the same PAW files. A threshold shift is the vacuum step of a blank, which is the same stack with a layer of HfO₂, less this stack's. In trials with P alone, no chain of bonds joined the silica to the hafnia in 3 of 16 cells. The shift of such a cell is that of two separate faces with the oxide between them, and not of a bonded gate stack.", "check_against_measurements": "This method missed its check: for six elements, differences between mean shifts were 0.32 V off, where 0.25 was allowed and predicting no change gives 0.44. That supports a large change's direction, and not its size. The other quantities are unchecked. No measured shift was compared for Mo. No measured shift was compared for P.", "limits": "There is no silicon channel, gate metal or fixed charge, and the layer was put at the interface by hand. The potentials have no explicit long-range electrostatics. PET-MAD's energies favour large dipoles more than r²SCAN's do, so it probably exaggerates differences between layers. The slab's free faces can set its gap. The melt's height is fixed by an assumed volume for each oxide, which the added thickness mostly repeats.", "note": "This is one small glass. Its step scatters from glass to glass by 0.6 to 1.2 V, depending on the layer, so only the mean of many is a prediction. A state's shares are as the DFT code divides it among the atoms, and another division would give other shares.", "zero_of_the_shifts": "The blank only adds HfO₂ to HfO₂, which should shift nothing, yet its vacuum step lies 0.26 ± 0.05 V from that of the stack with no layer, for an unknown cause. So the zero of these shifts is unsure by about that much, and those from the blank were mostly more negative than the measured ones.", "threshold_shift_of_all_cells_V": {"mean": -0.335, "standard_error": 0.084, "cells": 124, "mean_from_the_stack_with_no_layer": -0.061}, "r2SCAN": {"vacuum_step_hafnia_less_silica_eV": -0.513, "slab_gap_eV": 1.4, "highest_filled_state_shares": {"O": 0.94, "Si": 0.0, "Hf": 0.06, "Mo": 0.0, "P": 0.0}, "lowest_empty_state_shares": {"O": 0.39, "Si": 0.01, "Hf": 0.0, "Mo": 0.59, "P": 0.01}, "threshold_shift_V": -0.838, "largest_force_left_eV_per_angstrom": 1.219, "dopants": {"Mo": {"effective_coordination_number": 3.75, "oxygen_bond_angstrom": 1.775, "share_of_its_oxygens_on_Si": 0.06, "share_of_its_oxygens_on_Hf": 0.41}, "P": {"effective_coordination_number": 3.94, "oxygen_bond_angstrom": 1.538, "share_of_its_oxygens_on_Si": 0.06, "share_of_its_oxygens_on_Hf": 0.69}}, "Si_O_Si_bridges": 47, "oxygens_on_one_Si": 2, "O_O_bonds": 0}, "structure_from_the_learned_potentials": {"cell_angstrom": [10.5, 10.5, 30.0], "elements": "O O O O Si O O Si O Si O Si O O O O O Si Si O O Si Si Si O Si O O O Si O O O Si Si O O O Si O Si O O Si O Si O O Si O O O O O Si O O O O O O Si O Si Si O O O Si O O Si O O Hf O O O O O Hf O Hf Hf O O O Hf Hf O Hf Hf O O Hf Hf O O O O O O O O O Hf O O Hf Hf O O O O O O O Hf O O O Hf Hf Hf O Hf Hf O O O Hf O O O Hf O O O Hf O Hf O Hf O Mo O O P Mo O O O P O P O O O P O O Mo O O Mo O O O O O O O O O", "tags": "111010101100111010101010011111110101000001110000000000011001110011110001112212122212112122222111111122121221212212112121112111222212211221112122111111111111111111111111111111", "positions_angstrom": [[2.364, 5.606, 11.332], [7.655, 8.269, 9.472], [9.945, 2.346, 11.845], [5.884, 2.443, 5.324], [0.835, 1.9, 11.163], [0.564, 1.267, 5.239], [7.602, 1.268, 11.855], [8.22, 1.629, 8.124], [8.671, 5.946, 9.227], [2.964, 4.208, 10.66], [4.979, 0.571, 7.089], [3.121, 4.092, 7.507], [6.697, 9.177, 11.718], [0.628, 9.391, 9.522], [0.958, 8.031, 11.705], [8.508, 2.124, 5.084], [9.329, 9.686, 11.425], [9.2, 8.319, 5.701], [1.508, 8.223, 8.816], [8.0, 7.351, 5.095], [5.601, 1.015, 9.645], [5.835, 0.018, 8.342], [6.748, 7.8, 10.746], [1.862, 1.843, 8.601], [3.276, 1.653, 5.455], [4.449, 7.837, 8.883], [8.47, 2.065, 9.618], [3.138, 4.668, 9.07], [10.154, 5.705, 11.387], [1.02, 6.52, 11.014], [8.078, 4.055, 11.203], [0.987, 6.798, 9.404], [7.012, 6.582, 7.372], [8.629, 5.555, 10.82], [3.934, 6.487, 5.994], [3.028, 8.383, 9.388], [9.583, 1.3, 7.321], [5.411, 6.386, 5.299], [4.66, 1.943, 6.274], [0.157, 7.94, 5.052], [6.974, 6.236, 5.771], [1.168, 0.359, 11.673], [3.127, 1.544, 9.573], [8.484, 2.479, 11.157], [1.915, 0.639, 7.509], [9.534, 1.0, 5.717], [1.792, 3.168, 7.639], [2.84, 7.321, 5.134], [8.152, 7.243, 8.332], [7.395, 0.229, 7.936], [2.162, 9.77, 5.248], [4.149, 7.168, 7.435], [7.429, 4.682, 5.452], [3.195, 5.057, 6.219], [1.643, 8.293, 5.631], [3.325, 0.028, 14.407], [5.312, 7.227, 10.163], [9.048, 9.944, 5.45], [7.467, 2.858, 7.366], [7.558, 6.61, 11.497], [4.376, 3.331, 10.912], [7.975, 10.197, 12.117], [4.41, 3.12, 7.363], [1.981, 0.748, 5.864], [4.425, 1.712, 10.54], [0.586, 1.819, 9.563], [5.428, 9.033, 8.509], [1.899, 3.116, 11.325], [7.337, 3.072, 5.758], [9.196, 7.953, 7.304], [1.437, 8.235, 7.228], [0.427, 9.484, 11.134], [4.084, 0.634, 21.041], [0.629, 3.553, 21.199], [2.237, 0.573, 24.52], [0.485, 6.972, 24.944], [1.994, 4.492, 18.944], [2.24, 9.82, 22.936], [7.678, 0.782, 21.393], [5.738, 9.827, 22.933], [9.236, 0.574, 24.518], [5.738, 7.3, 23.133], [9.1, 9.805, 20.686], [5.737, 0.577, 24.517], [7.518, 1.868, 17.729], [4.049, 5.911, 21.104], [5.737, 2.05, 23.127], [7.868, 2.086, 19.847], [7.488, 8.414, 23.416], [7.488, 4.531, 24.889], [5.737, 5.826, 24.521], [0.489, 3.159, 23.418], [3.988, 4.531, 24.893], [7.544, 5.964, 21.251], [0.473, 2.772, 19.26], [8.605, 2.984, 16.511], [10.311, 2.785, 17.343], [0.592, 6.202, 21.12], [8.22, 10.045, 13.736], [5.814, 6.874, 16.376], [0.487, 4.529, 24.89], [9.238, 7.295, 23.124], [4.203, 2.774, 14.939], [7.49, 6.974, 24.943], [7.471, 8.712, 21.344], [7.488, 3.164, 23.416], [2.237, 7.292, 23.13], [0.976, 7.169, 18.218], [3.986, 8.412, 23.42], [9.33, 5.238, 20.878], [7.488, 9.782, 24.891], [0.486, 9.779, 24.887], [9.788, 1.186, 19.906], [2.237, 2.042, 23.129], [8.139, 1.754, 14.942], [5.408, 3.93, 19.062], [3.985, 6.972, 24.948], [5.843, 5.039, 20.889], [9.238, 2.045, 23.129], [3.653, 8.561, 21.076], [3.907, 3.376, 21.247], [2.228, 5.123, 20.943], [3.987, 3.163, 23.418], [6.059, 10.185, 20.914], [5.876, 1.321, 19.562], [4.076, 2.215, 19.699], [2.237, 5.823, 24.522], [5.737, 4.578, 22.935], [3.987, 1.722, 24.944], [3.989, 9.781, 24.893], [2.484, 6.057, 17.484], [7.486, 1.724, 24.942], [9.235, 9.823, 22.933], [7.504, 10.151, 16.136], [6.3, 0.076, 17.781], [9.238, 4.572, 22.932], [0.487, 1.721, 24.948], [2.104, 1.549, 19.657], [2.195, 10.313, 20.844], [0.51, 9.275, 21.253], [9.237, 5.825, 24.516], [9.116, 3.721, 19.501], [0.488, 8.409, 23.415], [2.24, 4.571, 22.937], [5.784, 5.249, 17.692], [7.551, 10.097, 19.19], [9.256, 6.322, 19.074], [4.817, 7.973, 15.92], [3.638, 1.434, 15.791], [7.191, 3.369, 21.249], [3.624, 7.14, 18.844], [2.688, 9.445, 19.066], [3.805, 8.487, 19.514], [5.008, 9.283, 16.695], [7.45, 0.383, 14.814], [9.449, 7.352, 16.835], [4.559, 1.36, 17.408], [4.117, 4.92, 17.05], [9.978, 7.435, 18.372], [9.116, 4.689, 15.283], [9.971, 7.043, 14.024], [10.021, 6.194, 15.469], [6.011, 0.504, 14.282], [9.725, 8.799, 18.924], [4.508, 9.908, 13.208], [3.719, 8.798, 12.252], [2.063, 1.802, 16.249], [5.202, 9.112, 19.253], [1.181, 5.715, 15.898], [5.062, 8.374, 14.419], [4.46, 0.839, 11.942], [7.168, 4.449, 16.947], [3.398, 7.416, 16.117], [6.225, 6.291, 19.003]]}, "structure_after_r2SCAN": {"cell_angstrom": [10.5, 10.5, 30.0], "elements": "O O O O Si O O Si O Si O Si O O O O O Si Si O O Si Si Si O Si O O O Si O O O Si Si O O O Si O Si O O Si O Si O O Si O O O O O Si O O O O O O Si O Si Si O O O Si O O Si O O Hf O O O O O Hf O Hf Hf O O O Hf Hf O Hf Hf O O Hf Hf O O O O O O O O O Hf O O Hf Hf O O O O O O O Hf O O O Hf Hf Hf O Hf Hf O O O Hf O O O Hf O O O Hf O Hf O Hf O Mo O O P Mo O O O P O P O O O P O O Mo O O Mo O O O O O O O O O", "tags": "111010101100111010101010011111110101000001110000000000011001110011110001112212122212112122222111111122121221212212112121112111222212211221112122111111111111111111111111111111", "positions_angstrom": [[2.377, 5.637, 11.322], [7.667, 8.281, 9.457], [9.962, 2.36, 11.833], [5.884, 2.443, 5.324], [0.856, 1.919, 11.16], [0.564, 1.267, 5.239], [7.611, 1.29, 11.827], [8.22, 1.629, 8.124], [8.687, 5.956, 9.224], [2.967, 4.253, 10.629], [4.979, 0.571, 7.089], [3.121, 4.092, 7.507], [6.748, 9.188, 11.679], [0.596, 9.392, 9.547], [0.988, 8.05, 11.725], [8.508, 2.124, 5.084], [9.363, 9.709, 11.566], [9.2, 8.319, 5.701], [1.494, 8.243, 8.821], [8.0, 7.351, 5.095], [5.597, 1.018, 9.651], [5.835, 0.018, 8.342], [6.761, 7.821, 10.735], [1.862, 1.843, 8.601], [3.276, 1.653, 5.455], [4.443, 7.848, 8.881], [8.489, 2.081, 9.608], [3.12, 4.717, 9.04], [10.157, 5.742, 11.404], [1.028, 6.546, 11.023], [8.102, 4.07, 11.193], [0.981, 6.819, 9.414], [7.012, 6.582, 7.372], [8.639, 5.573, 10.82], [3.934, 6.487, 5.994], [3.021, 8.409, 9.364], [9.583, 1.3, 7.321], [5.411, 6.386, 5.299], [4.66, 1.943, 6.274], [0.157, 7.94, 5.052], [6.974, 6.236, 5.771], [1.198, 0.38, 11.661], [3.151, 1.598, 9.514], [8.501, 2.494, 11.148], [1.915, 0.639, 7.509], [9.534, 1.0, 5.717], [1.792, 3.168, 7.639], [2.84, 7.321, 5.134], [8.152, 7.243, 8.332], [7.395, 0.229, 7.936], [2.162, 9.77, 5.248], [4.149, 7.168, 7.435], [7.429, 4.682, 5.452], [3.195, 5.057, 6.219], [1.643, 8.293, 5.631], [2.832, -0.093, 14.193], [5.324, 7.243, 10.146], [9.048, 9.944, 5.45], [7.467, 2.858, 7.366], [7.555, 6.617, 11.479], [4.396, 3.412, 10.838], [7.956, 10.224, 12.154], [4.41, 3.12, 7.363], [1.981, 0.748, 5.864], [4.422, 1.787, 10.494], [0.594, 1.807, 9.565], [5.428, 9.034, 8.488], [1.911, 3.149, 11.28], [7.337, 3.072, 5.758], [9.196, 7.953, 7.304], [1.437, 8.235, 7.228], [0.436, 9.5, 11.17], [3.563, 1.026, 20.909], [0.106, 3.95, 21.026], [1.725, 0.968, 24.375], [-0.027, 7.367, 24.799], [1.539, 4.882, 18.771], [1.729, 10.215, 22.791], [7.165, 1.167, 21.256], [5.226, 10.222, 22.787], [8.724, 0.969, 24.373], [5.226, 7.695, 22.988], [8.584, 10.18, 20.533], [5.225, 0.972, 24.372], [6.967, 2.266, 17.564], [3.551, 6.318, 20.955], [5.225, 2.445, 22.982], [7.345, 2.477, 19.716], [6.977, 8.809, 23.271], [6.976, 4.926, 24.744], [5.225, 6.221, 24.376], [-0.023, 3.554, 23.273], [3.477, 4.926, 24.748], [7.074, 6.356, 21.129], [-0.068, 3.13, 19.121], [8.088, 3.349, 16.329], [9.79, 3.208, 17.168], [0.105, 6.593, 20.958], [8.027, 10.184, 13.806], [5.319, 7.454, 16.507], [-0.024, 4.924, 24.744], [8.726, 7.69, 22.978], [3.165, 2.405, 15.01], [6.979, 7.369, 24.798], [6.95, 9.106, 21.186], [6.976, 3.559, 23.27], [1.726, 7.687, 22.985], [0.496, 7.577, 18.046], [3.474, 8.807, 23.275], [8.849, 5.614, 20.735], [6.976, 10.177, 24.746], [-0.026, 10.174, 24.742], [9.265, 1.557, 19.732], [1.726, 2.438, 22.983], [7.707, 1.974, 14.842], [4.897, 4.317, 18.917], [3.474, 7.367, 24.803], [5.361, 5.453, 20.763], [8.727, 2.44, 22.983], [3.176, 8.965, 20.908], [3.365, 3.781, 21.1], [1.75, 5.505, 20.804], [3.475, 3.558, 23.273], [5.543, 10.574, 20.782], [5.375, 1.741, 19.459], [3.545, 2.581, 19.577], [1.725, 6.218, 24.376], [5.225, 4.973, 22.789], [3.475, 2.118, 24.799], [3.477, 10.176, 24.748], [1.992, 6.402, 17.349], [6.975, 2.119, 24.796], [8.723, 10.218, 22.788], [6.98, 10.424, 16.08], [5.782, 0.516, 17.68], [8.727, 4.967, 22.787], [-0.024, 2.116, 24.802], [1.566, 1.926, 19.547], [1.672, 10.69, 20.698], [-0.002, 9.668, 21.087], [8.725, 6.22, 24.37], [8.596, 4.08, 19.357], [-0.023, 8.804, 23.27], [1.728, 4.966, 22.792], [5.306, 5.645, 17.606], [7.035, 10.524, 19.052], [8.812, 6.607, 18.868], [4.302, 8.359, 15.814], [2.904, 1.044, 15.957], [6.669, 3.763, 21.105], [3.126, 7.538, 18.68], [2.176, 9.83, 18.909], [3.302, 8.884, 19.349], [4.293, 9.83, 16.415], [7.103, 0.564, 14.719], [8.977, 7.664, 16.649], [3.868, 1.581, 17.489], [3.678, 5.364, 16.869], [9.486, 7.768, 18.197], [8.609, 5.012, 15.069], [9.531, 7.418, 13.889], [9.547, 6.502, 15.297], [5.742, 0.597, 14.011], [9.143, 9.102, 18.774], [4.203, 10.058, 13.132], [3.773, 8.886, 12.007], [1.298, 1.072, 16.378], [4.691, 9.519, 19.054], [0.695, 6.021, 15.775], [4.796, 8.56, 14.345], [4.262, 1.002, 11.906], [6.677, 4.853, 16.801], [2.89, 7.798, 15.927], [5.757, 6.664, 18.938]]}, "run_times": ["melt and quench of 2 cells with the learned potential PET-MAD, 64 runs (174 atoms): 2,265 to 5,448 s each on 4 vCPUs (AMD EPYC, Intel Xeon).", "r²SCAN relaxation, 127 runs (174 atoms): 117 to 1,138 s each on 16 vCPUs (AMD EPYC, Intel Xeon).", "HSE06 single point, 4 runs (174 atoms): 547 to 857 s each on 16 vCPUs (AMD EPYC)."]}